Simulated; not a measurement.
{"title": "On bare wurtzite ZnO(10-10), HfCl₄ converts the oxide: one Zn atom leaves with Cl ligands, and the rest of the reagent stays", "sort": "conversion", "process": "A model of a step in thermal atomic layer etching. Materials and reagents are varied systematically, so this pair needn't be a known or workable etch.", "surface": "bare wurtzite ZnO(10-10). The reacting atom is one of the top Zn atoms, chosen for its low coordination. It starts with 3 O as neighbours.", "notation": "Each energy is that of its equation's right side less the left, so it's negative where energy is released. What isn't in square brackets is a gas.", "series": [{"series": "On oxides, HfCl₄ converts the oxide: a metal atom leaves with Cl ligands, and the rest of the reagent stays", "what_changes": "the surface", "here": "bare wurtzite ZnO(10-10)"}, {"series": "On bare wurtzite ZnO(10-10), a reagent converts the oxide: one Zn atom leaves with Cl ligands, and the rest of the reagent stays", "what_changes": "the reagent", "here": "HfCl₄"}, {"series": "On bare wurtzite ZnO(10-10), MCl₄ converts the oxide: one Zn atom leaves with Cl ligands, and the rest of the reagent stays", "what_changes": "the central atom M", "here": "Hf"}], "method": {"slab": "The slab was cut from the bulk crystal, with 4 bilayers, of which the lowest 2 are held. Its back is bare and relaxed. For this record DFT relaxed all but the 64 held atoms of the slab's 128 (Zn₆₄O₆₄), in a periodic cell of 12.23 by 12.23 Å at 116° (1.34 nm²) that is 30 Å high.", "dft": "Plane-wave PAW DFT in our DFT code, with a cutoff of 570 eV (around which the plane waves fade out), the Γ point alone, Gaussian smearing of 0.02 eV and a dipole correction. Each gas is one molecule in a box, at the same cutoff. Structures were converged on r²SCAN+rVV10's own forces, to 0.03 eV/Å unless a doubt says otherwise, by our optimiser, in which a learned potential only chooses the next point. Each energy is then a single point with a search for lower electronic states, magnetic ones included. The values in HSE06-D3(BJ), rev-vdW-DF2, RPBE and ωB97M-V are such single points on r²SCAN+rVV10's structures, and not those methods' own minima or saddles. RPBE has no dispersion term, so can put a state that dispersion binds, as it does a large adsorbed molecule, far too high.", "search": "Each changed surface was searched with the potential PET-MAD-S 1.6, learned from r²SCAN without spin, with D3(BJ) added, in 432 relaxations from random starts, short hot dynamics, ligands placed anew and hops of anions. Only forms in which every ligand is whole and bonded to some metal atom or the new centre, and no other metal atom has moved by over 1.6 Å, were counted. Those counts include a deeper search, from new starts and with more moves of anions, for the surface with 1 Hf in place of its Zn atom, and 2 Cl adsorbed. Molecules' shapes and spins were searched with the learned potential OrbMol-v2. DFT relaxed the lowest one or few of each, and its own lowest is given. A lower form may exist."}, "known_errors": ["This sort of step hasn't been checked against measurements on surfaces.", "A search with twice the effort and another seed led DFT to a form of one of the changed surfaces over 0.1 eV lower in 11 of 46 repeated cases (by up to 1.33 eV). Those repeats were made without any deeper search. On halides, slabs with 1.5 to 2.1 times the atoms changed 12 cases' energies by 0.076 eV on average (2.1% of their mean size), and by at most 0.22. VASP, on the same structures and where it found the same total moments, changed 26 cases' energies by 0.035 eV on average (1.3% of their mean size), and by at most 0.18. A finer k-mesh changed 24 cases' energies by 0.007 eV on average (0.2% of their mean size), and by at most 0.08.", "With two or more ligands on the atom, one search alone can miss a far lower form. ", "Molecules and crystals passed our check of the changes between like cases, against measured or tabulated enthalpies, which include the vibrations that these energies lack. r²SCAN+rVV10's mean errors, with their shares of the enthalpies' mean size, were 0.17 eV (5%) for 19 sublimations of halides, 0.10 eV (9%) for 13 gaseous dimers and adducts, 0.31 eV (33%) for 9 gas reactions that each exchange two to four F for Cl (half of it from InF₃ alone) and 0.33 eV (35%) for 4 reactions that form gaseous acetylacetonates. In the first two groups its values mostly lie above the enthalpies. On r²SCAN+rVV10's structures the four shares were 4, 8, 50 and 52% in HSE06-D3(BJ); 11, 10, 39 and 46% in rev-vdW-DF2; 43, 42, 41 and 53% in RPBE; 4, 5, 35 and 24% in ωB97M-V.", "Energies are electronic ones, extrapolated to no smearing, with no zero-point, thermal or entropy terms and no spin–orbit coupling. They hold for this slab and coverage, and the slab's size wasn't varied for this case.", "These are differences between minima. No barrier was calculated, nor any decomposition of the ligands, and each gas is the one written molecule, though some would condense or form larger ones.", "A conversion counts from the free reagent and the bare surface, so it includes the binding of all that stays. The merely adsorbed reagent may lie far lower, so a negative value doesn't show that the oxide is etched."], "values": [{"quantity": "energy of the conversion", "definition": "[the starting surface] + HfCl₄ → [the surface with 1 Hf in place of its Zn atom, and 2 Cl adsorbed] + ZnCl₂", "eV": {"r²SCAN+rVV10": -2.8, "HSE06-D3(BJ)": -3.0, "rev-vdW-DF2": -2.62, "RPBE": -2.18, "ωB97M-V": -3.15}, "agreement": "The 4 methods with dispersion agree on the sign, and span 0.53 eV, or 19% of r²SCAN+rVV10's value. RPBE, without dispersion, has the same sign as r²SCAN+rVV10."}], "states": {"about": "All of these are r²SCAN+rVV10's, unless a key names another method. An atom's number is its place in the cell, and a bonded neighbour is any atom within about 1.3 times the sum of the covalent radii. A slab's gap and edges are those of the whole thin slab at its k-points, surface states and underside included, so they aren't the material's own. Where a molecule has no bound empty level, its LUMO is a state of its box. The dipole is the whole cell's, and is positive where its positive end is on top. Numbers differ from state to state. Positions are those of the reacting atom, its ligands and their bonded neighbours, or of the atoms around a vacancy, with the vacuum along +z.", "each": [{"state": "the starting surface", "formula": "Zn₆₄O₆₄", "bonded_neighbours_Å": {"Zn115": "O123 1.84, O107 1.91, O110 1.91"}, "bonds_that_tie_it_to_the_surface_Å": {"Zn115": [1.84, 1.91, 1.91]}, "bader_charges_e": {"Zn115": 1.25}, "gap_eV": {"r²SCAN+rVV10": 1.26, "HSE06-D3(BJ)": 2.55}, "band_edges_from_the_vacuum_eV": {"r²SCAN+rVV10": {"highest_filled": -5.91, "lowest_empty": -4.65}, "HSE06-D3(BJ)": {"highest_filled": -6.72, "lowest_empty": -4.17}}, "dipole_e_Å": -0.02, "positions_Å": "O107 -3.77 9.94 14.35; O110 -5.47 7.20 14.35; Zn115 -3.92 8.13 14.97; O123 -2.39 7.18 15.32"}, {"state": "HfCl₄", "formula": "HfCl₄", "bonded_neighbours_Å": {"Hf1": "Cl5 2.30, Cl4 2.30, Cl2 2.30, Cl3 2.30"}, "bader_charges_e": {"Hf1": 2.39, "Cl5": -0.6}}, {"state": "the surface with 1 Hf in place of its Zn atom, and 2 Cl adsorbed", "formula": "HfZn₆₃O₆₄Cl₂", "other_starts_relaxed_by_dft_lie_higher_by_eV": [0.0, 0.0], "bonded_neighbours_Å": {"Hf128": "O122 1.94, O107 2.03, O110 2.03, O127 2.45, Cl129 2.58, Cl130 2.58"}, "bonds_that_tie_it_to_the_surface_Å": {"Hf128": [1.94, 2.03, 2.03, 2.45]}, "ligands'_bonds_to_metal_atoms_Å": ["Cl: Cl129–Zn115 2.37, Cl129–Hf128 2.58", "Cl: Cl130–Zn117 2.37, Cl130–Hf128 2.58"], "bader_charges_e": {"Hf128": 2.62, "Cl129": -0.67, "Cl130": -0.67, "sum over the ligands": -1.33}, "gap_eV": {"r²SCAN+rVV10": 1.32, "HSE06-D3(BJ)": 2.61}, "band_edges_from_the_vacuum_eV": {"r²SCAN+rVV10": {"highest_filled": -6.3, "lowest_empty": -4.98}, "HSE06-D3(BJ)": {"highest_filled": -7.15, "lowest_empty": -4.54}}, "dipole_e_Å": -0.3, "positions_Å": "O107 -3.79 9.93 14.26; O110 -5.48 7.21 14.26; Zn115 -2.29 10.87 15.36; Zn117 -5.65 5.45 15.36; O122 -2.79 7.42 15.15; O127 -6.49 9.72 15.23; Hf128 -4.41 8.43 15.47; Cl129 -3.53 10.10 17.23; Cl130 -5.52 6.91 17.23"}, {"state": "ZnCl₂", "formula": "ZnCl₂", "bonded_neighbours_Å": {"Zn1": "Cl3 2.05, Cl2 2.05"}, "bader_charges_e": {"Zn1": 1.09, "Cl2": -0.55, "Cl3": -0.55}, "homo_lumo_gap_eV": {"r²SCAN+rVV10": 5.9, "HSE06-D3(BJ)": 6.79}, "positions_Å": "Zn1 8.00 8.00 8.00; Cl2 9.57 6.68 8.10; Cl3 6.44 9.32 7.91"}]}, "run_times": ["r²SCAN+rVV10 relaxation in our DFT code, with the learned potential PET-MAD choosing the steps, 4 runs (128 to 130 atoms): 30 to 72 s each on 16 vCPUs (AMD EPYC).", "r²SCAN+rVV10 single point in our DFT code, with a search for lower electronic states, 4 runs (128 to 130 atoms): 71 to 169 s each on 16 vCPUs (AMD EPYC, Intel Xeon).", "search for low forms with the learned potential PET-MAD and D3(BJ), 3 runs (129 to 130 atoms): 894 to 2,163 s each on 16 vCPUs (AMD EPYC, Intel Xeon).", "search for low forms with the learned potential PET-MAD and D3(BJ), 2 runs (128 to 129 atoms): 1,570 to 2,413 s each on 32 vCPUs (AMD EPYC).", "rev-vdW-DF2 single point in our DFT code, with a search for lower electronic states, 2 runs (128 to 130 atoms): 40 to 53 s each on 16 vCPUs (AMD EPYC).", "RPBE single point in our DFT code, with a search for lower electronic states, 2 runs (128 to 130 atoms): 31 to 61 s each on 16 vCPUs (AMD EPYC).", "HSE06-D3(BJ) single point in our DFT code, with a search for lower electronic states, 2 runs (128 to 130 atoms): 13 to 20 s each on one H200.", "ωB97M-V single point in our DFT code, with a search for lower electronic states (128 atoms): 30 s on one H100.", "search for a molecule's low forms with the learned potential OrbMol-v2, 2 runs (3 to 5 atoms): 9 to 17 s each on 8 vCPUs (AMD EPYC, Intel Xeon).", "r²SCAN+rVV10 relaxation of a molecule in our DFT code, with the learned potential OrbMol-v2 choosing the steps, 2 runs (3 to 5 atoms): 16 to 17 s each on 16 vCPUs (AMD EPYC).", "r²SCAN+rVV10 single point of a molecule in our DFT code, with a search for lower electronic states, 2 runs (3 to 5 atoms): 41 s each on 8 vCPUs (AMD EPYC).", "rev-vdW-DF2 single point of a molecule in our DFT code, with a search for lower electronic states, 2 runs (3 to 5 atoms): 23 s each on 8 vCPUs (AMD EPYC).", "RPBE single point of a molecule in our DFT code, with a search for lower electronic states, 2 runs (3 to 5 atoms): 10 to 12 s each on 8 vCPUs (AMD EPYC).", "HSE06-D3(BJ) single point of a molecule in our DFT code, with a search for lower electronic states (5 atoms): 12 s on one H100.", "ωB97M-V single point of a molecule in our DFT code, with a search for lower electronic states (5 atoms): 16 s on one H200.", "ωB97M-V single point in our DFT code, with a search for lower electronic states (130 atoms): 32 s on one H200.", "HSE06-D3(BJ) single point of a molecule in our DFT code, with a search for lower electronic states (3 atoms): 24 s on 8 vCPUs (AMD EPYC).", "ωB97M-V single point of a molecule in our DFT code, with a search for lower electronic states (3 atoms): 72 s on 8 vCPUs (AMD EPYC)."]}